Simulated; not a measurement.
{"formula": "NiTe2", "space_group": "P-3m1", "property": "sound speeds, the Debye temperature, and rough estimates of the thermal conductivity", "method": {"name": "Christoffel's equation for sound, starting from the crystal as relaxed in RPBE", "program": "dft", "run_in": "RPBE", "by_quantity": ["Debye temperature, longitudinal speed of sound, transverse speed of sound: RPBE, from the elastic constants"], "in_general": "The elastic constants, from strained cells in the ground state's own method, give the speeds and the Debye temperature. Cahill's model gives the conductivity of a glass, and Slack's formula a rough one for the crystal, with no scattering calculated and the anharmonicity guessed from Poisson's ratio. In our test on 51 measured crystals, with r²SCAN's elastic constants, Slack's was typically off by a factor of 2.6, either way. The ground state's own program gives the stresses. Our own scripts fit the elastic constants to them, and apply the published formulas.", "caveats": ["RPBE has no long-range dispersion forces, so any speed that rests on contacts between neutral layers, chains or molecules is unsure."]}, "notes": ["RPBE has no long-range dispersion forces, so any speed that rests on contacts between neutral layers, chains or molecules is unsure."], "structure": {"cell": {"a": 3.923, "c": 5.508}, "sites": [["Ni", "1a", 0, 0, 0], ["Te", "2d", "1/3", "2/3", 0.238]], "relaxed_in": "RPBE", "starting_structure": "a measured one from the Crystallography Open Database"}, "values": {"longitudinal_sound_speed_of_a_polycrystal_in_km/s": 2.72, "shear_sound_speed_of_a_polycrystal_in_km/s": 1.43, "Debye_mean_of_the_sound_speeds_in_km/s": 1.4, "highest_sound_speed_in_any_direction_in_km/s": 3.8, "lowest_sound_speed_in_any_direction_in_km/s": 0.87, "acoustic_impedance_of_a_polycrystal_in_MRayl": 19.3, "Debye_temperature_from_the_elastic_constants_in_K": 143, "least_lattice_thermal_conductivity_at_300_K_by_Cahill's_model_in_W/(m_K)": 0.36, "lattice_thermal_conductivity_at_300_K_by_Slack's_formula_in_W/(m_K)": null}, "notes_on_the_results": {"notes": ["Sound, from the elastic constants by the DFT code's RPBE: in a polycrystal 2.72 km/s lengthwise and 1.43 in shear, from a bulk modulus of 33.1 GPa, a shear modulus of 14.6 GPa and a density of 7.10 g/cm³. Its acoustic impedance is 19.3 MRayl.", "The three waves' speeds in km/s are 3.80, 2.14 and 0.87 along a; 1.94, 0.88 and 0.88 along c. Over all directions they range from 0.87 to 3.80.", "Debye temperature: 143 K, from a mean speed of 1.40 km/s, which is over the single crystal's directions and weights the slowest waves most.", "Cahill's model gives 0.36 W/(m K) at 300 K for the conductivity that its lattice would have as a glass, which is roughly the least that it could have.", "In RPBE it is a metal, whose electrons carry and scatter heat, so Slack's estimate is left out."]}, "run_times": {"this_calculation": ["RPBE relaxation in a fixed cell for the elastic constants, 4 runs (3 atoms, 5,054 k-points): from 30 s (4 steps) to 2.6 min (5 steps) on 16 vCPUs, summing to 6.1 min."]}}